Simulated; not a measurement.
{"formula": "CuInS2", "space_group": "I-42d", "property": "phonon-limited carrier mobility", "of": {"carriers": "holes"}, "method": {"name": "An attempt at the Boltzmann equation with all phonons and electron–phonon matrix elements in PBEsol at the structure given", "program": "ABINIT 10.8.3"}, "notes": ["The remaining notes are on the crystal's structure and ground state.", "r²SCAN puts Cu's and Ag's filled d levels too high, so such a compound's gap is typically 0.6 to 1.1 eV too narrow, and can close."], "caution": "Some of these results are doubtful; see the notes after them.", "structure": {"cell": {"a": 5.521, "c": 11.132}, "sites": [["Cu", "4a", 0, 0, 0], ["In", "4b", 0, 0, 0.5], ["S", "8d", 0.2217, 0.25, 0.125]], "relaxed_in": "r²SCAN", "starting_structure": "a measured one from the Crystallography Open Database"}, "values": {"drift_mobility_300K_cm2_per_V_s": null}, "ground_state": {"method": "r²SCAN", "program": "our DFT code", "energy_above_hull_meV_per_atom": 0, "magnetic_order": "none"}, "notes_on_the_results": {"notes": ["No value is given, since we calculate the scattering in PBEsol, in which this crystal's valence and conduction bands overlap or lie under 0.1 eV apart, or else meet once spin–orbit coupling is added."], "on_the_method": {"known_error": "It leaves out defects, dopants, polarons and two-phonon scattering, and our tests, in which ten mobilities came out 0.7 to 3.2 times those measured, had no run that failed a check, as this one did."}}, "run_times": {"this_property": ["ABINIT, PBEsol search for band valleys with its ground state (8 atoms): 5.9 min on 32 vCPUs (Intel Xeon)."]}}